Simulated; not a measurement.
{"formula": "Ba5SrSb4", "space_group": "C2/m", "property": "band gap", "method": {"name": "HSE06, without phonons or spin–orbit coupling, but for the values that name the coupling", "program": "dft", "known_error": "In our tests on 27 semiconductors to which it gave under 1 eV, HSE06 missed the measured gap by 0.2 eV on average."}, "notes": ["HSE06's band edges were sought on its k-mesh, at points where the ground state's bands lie at or near their edges, and where its own levels pointed to a narrower gap. So a place that symmetry doesn't fix is usually taken from those bands, and is only rough.", "The change that spin–orbit coupling makes to the gap is from HSE06 made self-consistent with it.", "Coordinates of k are in the reciprocal axes of the conventional cell."], "caution": "The crystal's structure or ground state is in some doubt; see the notes after the results.", "values": {"band_gap_eV": 0.26, "gap_type": "indirect", "valence_top_at": "zone-boundary point k = (1, 0, 0)", "conduction_bottom_at": "near k = (1, 0.33, 0)", "least_direct_gap_eV": 0.58, "least_direct_gap_at": "Γ", "band_gap_with_spin_orbit_eV": 0.24, "least_direct_gap_with_spin_orbit_eV": 0.55}, "structure": {"cell": {"a": 17.918, "b": 5.682, "c": 8.503, "beta": 89.8}, "sites": [["Ba", "2a", 0, 0, 0], ["Ba", "4i", 0.3417, 0, 0.9847], ["Ba", "4i", 0.3415, 0, 0.5191], ["Sr", "2c", 0, 0, 0.5], ["Sb", "4i", 0.1852, 0, 0.2495], ["Sb", "4i", 0.4843, 0, 0.2553]], "relaxed_in": "r²SCAN+rVV10", "starting_structure": "a calculated one from the Alexandria database"}, "ground_state": {"method": "r²SCAN+rVV10", "program": "dft", "energy_above_hull_meV_per_atom": 78, "band_gap_eV": 0.0, "band_gap_with_spin_orbit_eV": 0.0, "magnetic_order": "none"}, "notes_on_the_results": {"notes": ["The remaining notes are on the crystal's structure and ground state.", "The ground state's bands, in r²SCAN+rVV10, touch or overlap only slightly, and that functional can close a real gap."]}, "run_times": {"this_property": ["HSE06 single point with band energies, 2 runs (10 atoms, 48 k-points): 24 s (bands at 5 k-points) and 30 s (bands at 3 k-points) on 32 vCPUs (AMD EPYC).", "HSE06 single point with band energies, 4 runs (10 atoms): from 21 s (15 k-points, bands at 5 k-points) to 24 s (30 k-points, bands at 5 k-points) on 16 vCPUs (AMD EPYC), summing to 91 s.", "HSE06+SOC single point with band energies, 2 runs (10 atoms, 30 k-points): 2.9 min (bands at 2 k-points) and 3.0 min (bands at 5 k-points) on 16 vCPUs (AMD EPYC).", "Together these used 2.4 vCPU-hours."]}}